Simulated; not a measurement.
{"formula": "CuAl3P2Se2", "space_group": "P-4m2", "property": "core-level binding energy in X-ray photoemission", "of": {"line": "Se 3d5/2"}, "method": {"name": "HSE06 without the valence electrons' spin–orbit coupling, with a core electron taken out of one atom in a supercell of 64 atoms, and the valence electrons relaxed (ΔSCF)", "program": "dft", "known_error": "In our tests without moments, this calculation in HSE06 put 15 measured lines of elements past Ti too low by 0.4 to 2.8 eV, so only differences between one element's crystals should be set against measurements."}, "notes": ["The hole leaves the supercell charged. The DFT code adds 0.26 eV for its periodic images, with the electrons' permittivity of 7.1 to 7.4 that it gives in r²SCAN.", "Counted from the valence band's top, an energy tells as much of that top as of the atom's charge, and a spectrum that is counted from the Fermi level would lie higher.", "The energies are the calculation's own, with no measured line to set their scale. In the supercell, the DFT code's search for a lower state of the electrons was off. Satellites, vibrations and surfaces are left out.", "The remaining notes are on the crystal's structure and ground state.", "r²SCAN puts Cu's and Ag's filled d levels too high, so such a compound's gap is typically 0.6 to 1.1 eV too narrow, and can close."], "values": {"binding_energy_from_the_valence_band_top_eV": 53.31, "counted_from": "the valence band's top"}, "structure": {"cell": {"a": 3.891, "c": 11.126}, "sites": [["Cu", "1a", 0, 0, 0], ["Al", "1d", 0, 0, 0.5], ["Al", "2f", 0.5, 0.5, 0.2558], ["P", "2g", 0, 0.5, 0.3773], ["Se", "2g", 0, 0.5, 0.8731]], "relaxed_in": "r²SCAN", "starting_structure": "a calculated one, made by putting other elements into a structure from the Materials Project or the Crystallography Open Database and relaxing it with the learned potential PET-OMat"}, "ground_state": {"method": "r²SCAN", "program": "dft", "energy_above_hull_meV_per_atom": 6, "magnetic_order": "none"}, "notes_on_the_results": {"notes": ["The same calculation in plain r²SCAN gives 54.94 eV. Part of that difference is the core's own, and alike in all of the element's crystals."]}, "run_times": {"this_property": ["HSE06 single point (8 atoms, 64 k-points): 14 s on 16 vCPUs (AMD EPYC).", "r²SCAN DFPT permittivity and Born charges with their ground state (8 atoms, 196 k-points, further k-points of its own for the field's response): 20 s on 16 vCPUs (AMD EPYC).", "pydefect, image-charge correction: 2 s on 4 vCPUs (AMD EPYC).", "HSE06 ΔSCF core-level binding energy from a ground state and a spin-polarised core-hole run (64 atoms, 8 k-points): 37 min on 32 vCPUs (Intel Xeon).", "r²SCAN single point (8 atoms, 64 k-points): 8 s on 4 vCPUs (AMD EPYC).", "r²SCAN ΔSCF core-level binding energy from a ground state and a spin-polarised core-hole run (64 atoms, 8 k-points): 2.5 min on 16 vCPUs (AMD EPYC).", "Together these used 21 vCPU-hours."]}}